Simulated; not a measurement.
{"formula": "BS", "space_group": "R-3m", "property": "point defect", "of": {"defect": "Se on S's site"}, "method": {"name": "HSE06 supercell at one k-point, with the atoms held where r²SCAN+rVV10 left them after a search in PBEsol, and corrected for its size", "program": "VASP 6.6.1, with our DFT code for the band gap and the permittivities, and pydefect 0.10.1 for the correction", "known_error": "This sort of defect wasn't checked systematically, but donors' levels deeper than 0.1 eV were 0.3 eV from measured ones on average, and anion vacancies' 0.5 eV."}, "notes": ["Charges from +2 to −2 were calculated, in a supercell of 64 atoms whose images lie 9.8 Å apart. There, at one mean-value k-point, away from Γ, VASP relaxed twelve defect structures with PBEsol, and then, with r²SCAN+rVV10, the best at each charge that the defect held. A relaxation stops, often at its first step in the second functional, once it is predicted to gain under 4 meV more in the first or 8 meV in the second, and that gain is counted. One that runs out of steps may have up to 50 meV left. The size correction (after Kumagai and Oba) uses a static permittivity of 4.0 to 7.6 by axis.", "VASP then ran HSE06 on one of the defect's structures and on the perfect cell, with the atoms held. Those are the states that were stable in r²SCAN or might become so, and the hybrid hasn't tested any other charge. The valence-band top is the perfect cell's highest level, moved by r²SCAN's step from its k-point to the true top, and the gap of 3.0 eV is HSE06's by our DFT code.", "An electron that might trap itself beside it wasn't sought. Only the nearest neighbours are listed, so longer bonds may be left out.", "The remaining notes are on the crystal's structure and ground state.", "The gap in r²SCAN+rVV10 is typically 20 to 30% too narrow, by our tests."], "caution": "Some of these results are doubtful; see the notes after them.", "values": {"host_band_gap_eV": 2.96, "stable_charges": [0], "transition_levels": []}, "structure": {"cell": {"a": 3.05, "c": 20.446}, "sites": [["B", "6c", 0, 0, 0.0415], ["S", "6c", 0, 0, 0.251]], "relaxed_in": "r²SCAN+rVV10", "starting_structure": "a calculated one from the Open Quantum Materials Database"}, "ground_state": {"method": "r²SCAN+rVV10", "program": "our DFT code", "energy_above_hull_meV_per_atom": 0, "magnetic_order": "none"}, "notes_on_the_results": {"notes": ["The defect is neutral at every Fermi level, with no level found in the gap. No positive state was found to be stable in the gap. No negative state was found to be stable in the gap.", "Counting from the valence-band top, the study from r²SCAN+rVV10's energies, in the same gap, has no level in the gap.", "At a charge of 0, it has 3 B at 2.07 Å, where S had 3 B at 1.95 Å.", "HSE06 often makes so wide a gap too narrow, by a few tenths of an eV or, in the widest, by over 2 eV, so levels may lie further from one edge or both than is given, and one just inside the true gap may be missed."]}, "run_times": {"this_property": ["Our DFT code, r²SCAN single point, 2 runs (4 atoms): 2 s (200 k-points) and 3 s (722 k-points) on 4 vCPUs (Intel Xeon 6975P-C).", "Our DFT code, r²SCAN single point with band energies, 3 runs (4 atoms): from 5 s (200 k-points, bands at 34 k-points) to 12 s (200 k-points, bands at 105 k-points) on 4 vCPUs, summing to 22 s.", "Our DFT code, HSE06 single point with band energies (4 atoms, 200 k-points, bands at 3 k-points): 14 s on 16 vCPUs (AMD EPYC).", "Our DFT code, r²SCAN DFPT Γ-point phonons, permittivity and Born charges with their ground state (4 atoms, 200 k-points, further k-points of its own for the field's response): 16 s on 4 vCPUs (AMD EPYC).", "pydefect, finite-size charge corrections, 10 runs: 2 to 3 s each on 4 vCPUs (AMD EPYC), summing to 24 s.", "Its runs, timed or not, include those on the perfect crystal, and the semilocal search for the defect's structures."]}}